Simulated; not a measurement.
{"formula": "NiRh2Ir2", "space_group": "Immm", "property": "Mössbauer parameters", "of": {"nucleus": "193Ir"}, "method": {"name": "r²SCAN", "program": "dft", "known_error": "These runs use the DFT code's usual PAW data, as the ground state did."}, "notes": ["The hyperfine field rests on the calculated magnetic order, leaves out its orbital and dipolar parts, which can be as large, and isn't given as a value. It has hardly been tested at this nucleus, and may be several times off.", "Spin–orbit coupling is left out, which can move the gradients at and beside Ir. In our tests it moved some heavy elements' by next to nothing, and Bi's in Bi₂Se₃ by over half.", "The gradients are those of the magnetic state, whose order, uneven filling of the orbitals or slight distortion can give a site a gradient or an asymmetry that the structure's symmetry forbids."], "caution": "The crystal's structure or ground state is in some doubt; see the notes after the results.", "structure": {"cell": {"a": 2.683, "b": 3.737, "c": 13.295}, "sites": [["Ni", "2a", 0, 0, 0], ["Rh", "4i", 0, 0, 0.1972], ["Ir", "4i", 0, 0, 0.4038]], "relaxed_in": "r²SCAN", "starting_structure": "a calculated one from the Alexandria database"}, "values": {"sites": {"Ir": {"isomer_shift_mm_per_s": 0.67, "quadrupole_splitting_mm_per_s": -1.08, "Vzz_1e21_V_per_m2": -6.73, "asymmetry": 0.51, "Vzz_axis": "along a (towards a neighbouring Ir)", "contact_hyperfine_field_T": null}}}, "ground_state": {"method": "r²SCAN", "program": "dft", "energy_above_hull_meV_per_atom": 32, "magnetic_order": "ferromagnetic", "kind_of_order_is_decided_in_this_method": false}, "notes_on_the_results": {"notes": ["The parameters are for atoms at rest. Velocities are for the γ ray of 73 keV. The splitting has the sign of eQVzz, for the ground level's tabulated quadrupole moment Q of +751 mb (Stone, IAEA, INDC(NDS)-0833, 2021).", "At Ir the calculation gives a contact hyperfine field of −7.4 T, counted as positive along the crystal's net spin moment.", "By Löwdin's projections in the DFT code, Ir's d orbitals hold 7.87 electrons, and dxy + dx²−y² − (dxz + dyz)/2 − dz² is −0.04, with z along the axis of Vzz. These counts move charge from anions to cations, so they compare only between sites with like neighbours, and to about 0.03 electron. A positive imbalance makes Vzz more positive, but uneven p orbitals, which aren't counted, often outweigh it.", "The isomer shift is against Ir metal, from the density at the nucleus by a straight line that is fitted to the measured shifts of 7 sites. So few sites make the known error itself unsure, and five of them are complex ions, which we calculated in salts of our own choice.", "The remaining notes are on the crystal's structure and ground state.", "The magnetic order is undecided, since the lowest states are too close to rank with confidence. DFT often gives a metal weak moments that the real one lacks, so this one's may not be real."]}, "run_times": {"this_property": ["r²SCAN single point with electric field gradients (5 atoms, 6,144 k-points, spin-polarised): 2.0 min on 16 vCPUs (Intel Xeon).", "r²SCAN single point with electric field gradients on a coarser k-mesh as a check (5 atoms, 3,125 k-points, spin-polarised): 4.5 min on 4 vCPUs (Intel Xeon).", "r²SCAN single point (5 atoms, 1,600 k-points, spin-polarised): 2.2 min on 4 vCPUs (AMD EPYC).", "Together these used 59 vCPU-minutes."]}}